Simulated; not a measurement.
{"formula": "Ta3NbSe2", "space_group": "P4mm", "property": "band gap", "method": {"name": "HSE06, without phonons or spin–orbit coupling", "program": "dft", "known_error": "In our tests HSE06 closed several narrow gaps, of up to 0.3 eV, and an optical one of 0.75 eV. A zero can also be false where the real crystal has a lower symmetry."}, "notes": ["The calculation keeps the crystal's symmetry, so it could miss a gap that needs orbitals or charges to order, or atoms to pair."], "structure": {"cell": {"a": 3.372, "c": 9.945}, "sites": [["Ta", "1a", 0, 0, 0], ["Ta", "1a", 0, 0, 0.3169], ["Ta", "1b", 0.5, 0.5, 0.1536], ["Nb", "1b", 0.5, 0.5, 0.8326], ["Se", "1a", 0, 0, 0.7157], ["Se", "1b", 0.5, 0.5, 0.4388]], "relaxed_in": "r²SCAN+rVV10", "starting_structure": "a calculated one, made by putting other elements into a structure from the Materials Project or the Crystallography Open Database and relaxing it with the learned potential PET-OMat"}, "values": {"band_gap_eV": 0.0, "band_gap_with_spin_orbit_eV": null}, "ground_state": {"method": "r²SCAN+rVV10", "program": "dft", "energy_above_hull_meV_per_atom": 7, "band_gap_eV": 0.0, "band_gap_with_spin_orbit_eV": 0.0, "magnetic_order": "none"}, "notes_on_the_results": {"notes": ["HSE06 with spin–orbit coupling wasn't run, since so plain a metal would have no gap with it either."]}, "run_times": {"this_property": ["HSE06 single point with band energies (6 atoms, 128 k-points, bands at 9 k-points): 19 s on 16 vCPUs (AMD EPYC).", "HSE06 single point (6 atoms, 128 k-points): 15 s on 16 vCPUs (AMD EPYC).", "Together these used 9.1 vCPU-minutes."]}}